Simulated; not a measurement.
{"formula": "KNa4Ag3F12", "space_group": "Im-3", "property": "magnetic moments under pressure", "method": {"name": "r²SCAN, from cells of slightly less and more volume with the shape and atoms relaxed, at 0 K", "program": "dft", "known_error": "In our tests of r²SCAN on three strongly magnetic metals, the net moment's fall with pressure was within 12% of the measured one in two of them, but three times too small in YFe₂, and in 29 crystals whose d ln m/d ln V was 1 or more, another meta-GGA found no magnetic order in half, and typically differed by a factor of two in the rest."}, "notes": ["The remaining notes are on the crystal's structure and ground state.", "Without a U, r²SCAN can turn an insulating oxide or halide with moments into a metal.", "r²SCAN can give a metal moments that are too large, or that the real one lacks, and can choose the wrong order."], "caution": "The crystal's structure or ground state is in some doubt; see the notes after the results.", "structure": {"cell": {"a": 8.236}, "sites": [["K", "2a", 0, 0, 0], ["Na", "8c", 0.25, 0.25, 0.25], ["Ag", "6b", 0, 0.5, 0.5], ["F", "24g", 0, 0.1683, 0.3201]], "relaxed_in": "r²SCAN", "starting_structure": "a calculated one from the Alexandria database"}, "values": {"log_moment_slope_with_log_volume": 0.04, "hydrostatic_bulk_modulus_GPa": 44.3}, "ground_state": {"method": "r²SCAN", "program": "dft", "energy_above_hull_meV_per_atom": 2, "magnetic_order": "ferromagnetic", "kind_of_order_is_decided_in_this_method": false}, "notes_on_the_results": {"notes": ["With 2% less and more volume (steps of 0.02 in ln V), and the shape and atoms relaxed, in the same magnetic order, the pressure changes by +0.94 and −0.83 GPa, which is a bulk modulus of 44.3 GPa.", "The integral of the spin density's size, which is 0.11 μB per atom, changes by −0.09% when squeezed and by +0.08% when stretched, so d ln m/d ln V is 0.04. The net moment doesn't change.", "The remaining notes are on the crystal's structure and ground state.", "The magnetic order is undecided, since the lowest states are too close to rank with confidence.", "The ground state's Fermi level lies less than 0.1 eV above a gap of about 1.4 eV, with 2 electrons between them for every 20 atoms, and less than 0.1 eV below a gap of about 0.9 eV, with 1 hole between them for every 20 atoms."]}, "run_times": {"this_property": ["r²SCAN relaxation in a fixed cell, 3 runs (20 atoms, 7×7×7 k-mesh, spin-polarised, 3 steps): 18 to 23 s each on 16 vCPUs (Intel Xeon), summing to 59 s."]}}